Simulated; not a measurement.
{"stack_from_the_bottom_up": "Al-terminated CuAl2(110) | 11 atomic planes of Ta-terminated rock-salt TaN(111) | Al-terminated CuAl2(110)", "subject": "The electrical resistance and the adhesion of a thin crystalline layer between two conductors, as at the floor of a via in a chip's wiring.", "series": ["Conductors on both sides of 11 atomic planes of Ta-terminated rock-salt TaN(111) (what changes is the conductor, and with it the match of the lattices)", "Films of Ta-terminated rock-salt TaN(111) between two crystals of Al-terminated CuAl2(110) (what changes is the film's thickness)"], "method": {"structure": "Plane-wave PAW r²SCAN in our DFT code, at 0 K, with a smooth cutoff centred on 510 eV and no spin–orbit coupling. The slab has 191 atoms and 60 Å², with vacuum beyond it and a dipole correction. Its crystals share one plane lattice, at which each bulk was relaxed along the normal. Each lead's outer planes keep that bulk's spacing, and the upper ones move as one block. The rest was relaxed with 12 k-points in the plane and 0.2 eV of Gaussian smearing, without spin.", "search": "The learned potentials PET-MAD-XS and PET-MAD proposed forms, in 2,160 relaxations and short anneals. Those varied each crystal's translation and twin, and the number of each lead's atoms at its face (by whole formula units), which come from or go to its bulk. The first, independent searches ended 0.14 and 0.56 J/m² over PET-MAD's lowest, and others went on from their forms, so a lower one may well exist. r²SCAN relaxed 6 forms, and a further search followed. It held a compound lead's face at a fixed, higher count of atoms, in 4 separate runs on the same potentials, with 420 relaxations and anneals in all. Added atoms could reach further out by their own volume, but forms whose first layers mixed were set aside. Searches like the first, with that room, went on from its lowest forms for 360 more. r²SCAN relaxed 15 new forms, and the lowest of all that kept both leads' crystals whole is given. The faces, their terminations and orientation, and the repeat were chosen, and not searched. The interfaces were kept sharp, so mixing and reaction weren't tried. A separate search, which let N move, follows the structure.", "resistance": "Landauer transmission at zero bias between two semi-infinite perfect crystals, from plane-wave PAW DFT in our DFT code, in r²SCAN, PBEsol and LAK (the meta-GGA of Lebeda, Aschebrock and Kümmel), all on one structure. The junction's potential comes from a slab of 281 atoms, with about 15 Å or more of each crystal, k-points that span 38 Å or more, a Gaussian smearing of 0.1 eV and no search for lower electronic states. Each crystal's potential comes from a bulk run of its own. The plane waves fade out smoothly around 510 eV in r²SCAN, 480 eV in PBEsol and 570 eV in LAK. The conductance per area, G, is averaged over the electrons' energies at 300 K, with the atoms at rest, and is summed over 100 inequivalent k-points in r²SCAN, on a fixed mesh of 14×14. With G₁ and G₂ the perfect crystals' ballistic conductances, the specific resistance is 1/G − (1/G₁ + 1/G₂)/2, a formula that takes the arriving electrons' directions to be randomised. 1 fΩ m² is 10⁻¹⁵ Ω m².", "adhesion": "The work of adhesion parts two materials. A bare lead is left with a perfect, pure face, for which any atoms come from or go to its bulk, and a film stays on its other side. The stack has the same layers from both ends, so only its upper side was parted. Each half keeps the stack's plane lattice, and was shaken and relaxed by r²SCAN, with no search for reconstructions. The energies are single points with 28 k-points and 0.15 eV of smearing, extrapolated to none, each with a search for lower electronic states, which tries other magnetic orders in r²SCAN only. PBEsol and RPBE use r²SCAN's structures, scaled evenly to their own mean volume of the two leads."}, "checks_and_errors": {"resistance": "This method missed its lab check. On sharp joins of 27 pairs of elemental metals, the main method differed from the resistances measured in cold, mostly sputtered multilayers by a factor of 1.8 on average, with 16 too high, and several off by over threefold. A magnet counted by a quarter of the sum of its two spins' resistances. Without the 4 pairs that mix most in those samples the mean factor was 1.6. Where two pairs' measurements differ by over 75%, it ordered them rightly 83% of the time. Through a layer of h-BN it was many orders of magnitude under the one measurement, whose transferred sheet may not have been in clean contact. We found no usable measurement for a conducting liner, a residue or a compound's join. As a second code, SIESTA with TBtrans repeated 88 of our smaller junctions in PBEsol, on the same structures and by the same formula. Of those, 53 had a liner or residue, and 81 were drawn at random. It gave no result on 2 more. It hadn't finished 2 more. Our DFT code's whole resistance differed from SIESTA's by a median 1.9%, and by at most 17%.", "adhesion": "Works of adhesion missed our lab check, on 12 similar pairs, nearly all with Cu. Clean cells at 0 K differed from the measurements, most of which were made hot, by 99% of their size on average (10 too high).", "our_tests_of_these_stacks": "In 12 stacks, longer leads with refined k-points moved the resistance by under 4%, but by 9% through graphene. In eight, denser k-points moved the work by under 1%. Relaxing 4 Å more of each lead moved the work by up to 3%, and the resistance by up to 4% in six joins and by 5, 9 and 21% through three crystalline films. In 11 such stacks drawn at random, a search of twice the effort from another seed found a form over 0.01 J/m² lower once, by 0.08 J/m². The match matters more: Mo(001) | TiN(001) | Mo(001) had about three times the resistance and twice the adhesion with Mo[100] along TiN[110], atom for atom, as with their cube axes aligned, at 8:9 cells. ", "limits": "The film has no vacancies or grain boundaries, and its atoms are at rest, so it lacks a real film's own resistivity, and its resistance needn't rise with its thickness. A real liner is often amorphous, off its formula or oxidised. A small repeat has no widely spaced misfit dislocations, and fixes the crystals' orientation and strain. The given work keeps TaN's Ta face ideal, both in the stack and bare, though the bare face is only a local minimum. "}, "layers_in_r²SCAN": {"lower CuAl2": {"crystal": "θ phase", "surface_cells": 3, "principal_strains_in_the_plane_percent": [-0.4, -1.0], "strain_along_the_normal_percent": 0.6}, "TaN": {"crystal": "rock salt", "surface_cells": 7, "principal_strains_in_the_plane_percent": [2.1, 0.7], "height_from_its_lowest_atom_to_its_highest_A": 13.25, "mean_and_largest_distance_of_an_atom_from_its_crystal's_site_A": [0.21, 0.61], "least_angle_between_its_closest_rows_of_metal_atoms_and_those_of_the_crystal_below_deg": 17}, "upper CuAl2": {"crystal": "θ phase", "surface_cells": 3, "principal_strains_in_the_plane_percent": [-0.4, -1.0], "strain_along_the_normal_percent": 0.6, "least_angle_between_its_closest_rows_of_metal_atoms_and_those_of_the_crystal_below_deg": 17}, "atoms_added_to_the_lower_and_the_upper_lead's_perfect_face": [9, 9]}, "resistance": {"by_method": {"r²SCAN": {"specific_resistance_fOhm_m2": 5.25, "conductance_per_fOhm_m2": 0.157, "perfect_crystal's_ballistic_conductance_per_fOhm_m2": 0.894, "percent_of_channels_reflected": 82.4, "change_in_the_resistance_on_every_other_k_point_percent": 0.3}, "PBEsol": {"specific_resistance_fOhm_m2": 4.9, "conductance_per_fOhm_m2": 0.167, "perfect_crystal's_ballistic_conductance_per_fOhm_m2": 0.916, "percent_of_channels_reflected": 81.8, "change_in_the_resistance_on_every_other_k_point_percent": -0.6}, "LAK": {"specific_resistance_fOhm_m2": 5.44, "conductance_per_fOhm_m2": 0.1521, "perfect_crystal's_ballistic_conductance_per_fOhm_m2": 0.88, "percent_of_channels_reflected": 82.7, "change_in_the_resistance_on_every_other_k_point_percent": -0.8}}, "range_across_methods_as_percent_of_their_mean": 10.4, "what_it_adds_to_a_via_of_10_by_10_nm_in_r²SCAN_ohm": 52.5}, "adhesion": {"TaN | upper CuAl2": {"work_of_adhesion_J_m2": {"r²SCAN": 3.65, "PBEsol": 3.72, "RPBE": 3.04}, "work_functions_of_the_parted_faces_in_r²SCAN_eV": {"lower half": 4.88, "upper half": 4.37}}}, "with_copper_for_comparison": {"Cu(111) | 11 atomic planes of Ta-terminated rock-salt TaN(111) | Cu(111)": {"specific_resistance_fOhm_m2": {"r²SCAN": 3.07, "PBEsol": 2.88, "LAK": 3.14}, "work_of_adhesion_J_m2": {"r²SCAN": 4.03, "PBEsol": 4.28, "RPBE": 3.31}, "notes": ["These values are for the TaN's ideal Ta face. The lowest form that we found with N moved out from beneath such a face (3 N at the lower face and 3 N at the upper face, where each plane has 9 sites) is 0.44 J/m² lower in r²SCAN (6% of the two interfaces' summed works). Single points by PBEsol put it 0.01 higher. Its resistance in fΩ m² is 3.6 in r²SCAN, 3.09 in PBEsol and 3.86 in LAK. Parting that form where it has such N takes 2.41 J/m² in r²SCAN, counted to bare TaN that keeps the moved N, and not to the ideal bare face, which mostly lies higher."]}}, "bonds_and_charges_in_r²SCAN": {"lower CuAl2 | TaN": {"spacing_of_the_two_first_layers_A": 2.17, "their_ranges_of_heights_A": [0.3, 0.53], "pairs_of_the_two_materials": {"Al-N": {"shortest_A": 3.48}, "Al-Ta": {"shortest_A": 2.63, "within_3.19_A": {"per_nm2": 28.2, "mean_A": 2.83}}, "Cu-N": {"shortest_A": 3.45}, "Cu-Ta": {"shortest_A": 2.61, "within_3.32_A": {"per_nm2": 10.0, "mean_A": 2.81}}}, "atoms_at_the_interface": {"lower CuAl2": {"Al": {"atoms": 6}, "Cu": {"atoms": 2}}, "TaN": {"Ta": {"atoms": 7}}}}, "TaN | upper CuAl2": {"spacing_of_the_two_first_layers_A": 2.17, "their_ranges_of_heights_A": [0.55, 0.31], "pairs_of_the_two_materials": {"N-Al": {"shortest_A": 3.47}, "N-Cu": {"shortest_A": 3.45}, "Ta-Al": {"shortest_A": 2.63, "within_3.19_A": {"per_nm2": 28.2, "mean_A": 2.83}}, "Ta-Cu": {"shortest_A": 2.61, "within_3.32_A": {"per_nm2": 10.0, "mean_A": 2.81}}}, "atoms_at_the_interface": {"TaN": {"Ta": {"atoms": 7}}, "upper CuAl2": {"Al": {"atoms": 6}, "Cu": {"atoms": 2}}}}, "the leads' deeper relaxed planes": {"lower CuAl2": {"Al": {"atoms": 12}, "Cu": {"atoms": 6}}, "upper CuAl2": {"Al": {"atoms": 12}, "Cu": {"atoms": 6}}}}, "notes": ["These values are for the TaN's ideal Ta face. The lowest form that we found with N moved out from beneath such a face (3 N at the lower face and 2 N at the upper face, where each plane has 7 sites) is 0.45 J/m² lower in r²SCAN (6% of the two interfaces' summed works). Its resistance in fΩ m² is 5.49 in r²SCAN, 4.89 in PBEsol and 5.95 in LAK. Parting that form where it has such N takes 2.41 and 2.62 J/m² in r²SCAN, counted to bare TaN that keeps the moved N, and not to the ideal bare face, which mostly lies higher. Some atoms of a conductor's face have also moved by over 1 Å in it.", "The given form has 9 atoms added to each lead's perfect face. That takes diffusion, so a real interface needn't reach it. ", "The lower CuAl2 is Al-terminated as cut and when bare, but here its first layer is 6 Al + 2 Cu.", "The upper CuAl2 is Al-terminated as cut and when bare, but here its first layer is 6 Al + 2 Cu.", "In r²SCAN, PBEsol and LAK: a crystal's potential in the slab strays from its bulk's by over 0.15 eV somewhere, so the slab may be too short.", "The first layer of a lead with added atoms, whose spacing is given, ends at the widest gap in height that begins within 1 Å of its outermost atom."], "structure": {"about": "The relaxed slab. Its first 21 atoms and its next 21 are perfect crystal, which the lower and the upper lead continue.", "cell_A": [[8.3129, 0.0, 0.0], [-4.0688, 7.2488, 0.0], [0.0, 0.0, 51.0]], "atoms_A": [["Al", 7.688, 0.746, 10.769], ["Al", -0.567, 5.578, 10.769], ["Al", 3.561, 3.162, 10.769], ["Al", 4.945, 0.793, 9.419], ["Al", 5.003, 5.626, 9.419], ["Al", 0.817, 3.209, 9.419], ["Al", 6.304, 3.114, 9.419], ["Al", 2.118, 0.698, 9.419], ["Al", 2.176, 5.531, 9.419], ["Al", 3.561, 3.162, 8.069], ["Al", 7.688, 0.746, 8.069], ["Al", -0.567, 5.578, 8.069], ["Cu", 3.531, 0.746, 7.284], ["Cu", 3.59, 5.578, 7.284], ["Cu", -0.596, 3.162, 7.284], ["Cu", 1.526, 6.786, 7.284], ["Cu", 5.653, 4.37, 7.284], ["Cu", 1.468, 1.954, 7.284], ["Al", 5.624, 1.954, 6.5], ["Al", -2.63, 6.786, 6.5], ["Al", 1.497, 4.37, 6.5], ["Al", 5.234, 4.918, 42.381], ["Al", 5.175, 0.086, 42.381], ["Al", 1.048, 2.502, 42.381], ["Al", 2.491, 4.966, 43.73], ["Al", 2.432, 0.133, 43.73], ["Al", 6.618, 2.55, 43.73], ["Al", 7.918, 0.038, 43.73], ["Al", 3.791, 2.455, 43.73], ["Al", -0.336, 4.871, 43.73], ["Al", 5.175, 0.086, 45.08], ["Al", 1.048, 2.502, 45.08], ["Al", 5.234, 4.918, 45.08], ["Cu", 5.205, 2.502, 45.865], ["Cu", 1.077, 4.918, 45.865], ["Cu", 1.019, 0.086, 45.865], ["Cu", 7.268, 1.294, 45.865], ["Cu", 3.141, 3.71, 45.865], ["Cu", -0.986, 6.127, 45.865], ["Al", 3.17, 6.127, 46.649], ["Al", 3.112, 1.294, 46.649], ["Al", -1.016, 3.71, 46.649], ["Ta", 1.101, 3.978, 19.953], ["Ta", -1.884, 5.194, 20.286], ["Ta", 3.544, 6.127, 20.472], ["Ta", 0.67, 7.234, 20.479], ["Ta", 1.675, 0.898, 20.265], ["Ta", 7.002, 2.0, 20.229], ["Ta", 4.048, 2.983, 20.461], ["N", 1.632, 5.488, 21.325], ["N", -1.267, 6.764, 21.629], ["N", -0.078, 0.723, 21.588], ["N", 5.388, 1.775, 21.676], ["N", 2.187, 2.8, 21.57], ["N", -0.663, 3.788, 21.536], ["N", 4.749, 4.664, 21.604], ["Ta", 2.897, 4.566, 22.839], ["Ta", 0.138, 5.596, 22.831], ["Ta", -3.119, 6.393, 22.866], ["Ta", 6.384, 0.164, 22.727], ["Ta", 3.471, 1.336, 22.636], ["Ta", 0.424, 2.462, 22.827], ["Ta", 5.912, 3.443, 22.988], ["N", 3.522, 6.4, 24.197], ["N", 4.607, 0.124, 24.115], ["N", 1.697, 0.964, 23.965], ["N", 7.021, 1.824, 23.918], ["N", 3.928, 3.018, 24.022], ["N", 1.144, 4.092, 24.092], ["N", -1.686, 5.286, 24.079], ["Ta", 4.67, 4.812, 25.156], ["Ta", 1.73, 5.878, 25.275], ["Ta", -1.22, 6.951, 25.451], ["Ta", -0.042, 0.886, 25.392], ["Ta", 5.356, 1.909, 25.269], ["Ta", 2.176, 2.608, 25.408], ["Ta", -0.704, 3.666, 25.23], ["N", -3.169, 6.552, 26.549], ["N", 6.423, 0.457, 26.588], ["N", 3.621, 1.535, 26.594], ["N", 0.418, 2.638, 26.765], ["N", 5.861, 3.614, 26.628], ["N", 2.937, 4.419, 26.513], ["N", -0.041, 5.355, 26.39], ["Ta", -1.737, 5.446, 27.732], ["Ta", 3.371, 6.17, 27.841], ["Ta", 0.489, 7.181, 27.716], ["Ta", 1.691, 1.119, 27.675], ["Ta", 6.959, 2.264, 28.013], ["Ta", 4.155, 3.25, 28.008], ["Ta", 1.178, 4.379, 27.894], ["N", -1.242, 7.106, 29.173], ["N", -0.102, 0.725, 29.024], ["N", 5.158, 1.558, 28.917], ["N", 2.173, 2.781, 29.06], ["N", -0.66, 4.026, 29.075], ["N", 4.812, 5.114, 29.118], ["N", 1.718, 6.225, 29.211], ["Ta", 0.014, 5.628, 30.334], ["Ta", -3.034, 6.778, 30.513], ["Ta", 6.418, 0.657, 30.407], ["Ta", 3.587, 1.705, 30.323], ["Ta", 0.327, 2.504, 30.332], ["Ta", 5.88, 3.589, 30.343], ["Ta", 2.86, 4.641, 30.143], ["N", 4.585, 0.114, 31.576], ["N", 1.73, 1.331, 31.522], ["N", -1.171, 2.644, 31.833], ["N", 4.023, 3.456, 31.556], ["N", 1.123, 4.318, 31.621], ["N", -1.75, 5.306, 31.577], ["N", 3.369, 6.318, 31.465], ["Ta", 1.768, 6.106, 32.932], ["Ta", -1.233, 7.2, 32.894], ["Ta", -0.235, 0.878, 32.654], ["Ta", 5.225, 1.969, 32.661], ["Ta", 2.343, 2.907, 32.861], ["Ta", -0.638, 4.127, 33.206], ["Ta", 4.705, 5.133, 32.709], ["Al", 0.24, 6.188, 35.156], ["Al", 1.056, 0.064, 36.988], ["Cu", 1.068, 2.484, 37.321], ["Cu", 5.203, 2.487, 37.094], ["Cu", -0.999, 6.077, 37.397], ["Cu", 5.166, 0.102, 37.197], ["Cu", 7.294, 1.299, 37.261], ["Al", 3.176, 1.271, 38.223], ["Al", 3.124, 6.164, 38.227], ["Al", -1.049, 3.676, 38.5], ["Al", 5.852, 1.283, 39.45], ["Al", -2.406, 6.074, 39.508], ["Al", 1.75, 3.683, 39.509], ["Al", 0.425, 6.178, 39.506], ["Al", 4.516, 3.71, 39.45], ["Al", 0.332, 1.283, 39.482], ["Al", 3.174, 6.124, 40.86], ["Al", -1.022, 3.711, 41.035], ["Al", 3.12, 1.3, 40.859], ["Cu", 3.142, 3.712, 41.595], ["Cu", 7.261, 1.278, 41.614], ["Cu", -0.985, 6.145, 41.623], ["Cu", 1.085, 4.934, 41.621], ["Cu", 5.195, 2.485, 41.607], ["Cu", 1.019, 0.092, 41.59], ["Al", 3.118, 3.704, 36.957], ["Cu", 1.077, 4.915, 37.4], ["Al", 5.129, 3.601, 34.842], ["Cu", 1.589, 4.129, 35.038], ["Al", 3.497, 5.849, 35.133], ["Al", 3.543, 1.506, 35.103], ["Cu", 5.208, 4.899, 37.188], ["Cu", -2.247, 5.898, 35.009], ["Al", -0.801, 3.791, 35.973], ["Al", 0.793, 1.767, 34.907], ["Al", 6.354, 1.043, 34.95], ["Al", 0.228, 1.907, 18.007], ["Al", 3.498, 0.768, 16.159], ["Cu", -0.589, 5.598, 15.819], ["Cu", 3.588, 5.587, 16.042], ["Cu", 1.479, 2.003, 15.76], ["Cu", 7.697, 0.727, 15.97], ["Cu", 1.502, 6.778, 15.871], ["Al", -2.697, 6.81, 14.927], ["Al", 5.674, 1.917, 14.927], ["Al", 1.532, 4.398, 14.652], ["Al", 2.944, 6.798, 13.699], ["Al", 2.886, 2.005, 13.645], ["Al", -1.271, 4.393, 13.641], ["Al", 0.056, 1.902, 13.647], ["Al", 4.276, 4.366, 13.702], ["Al", 0.149, 6.794, 13.662], ["Al", 5.621, 1.957, 12.292], ["Al", 1.503, 4.369, 12.116], ["Al", -2.64, 6.781, 12.291], ["Cu", 5.652, 4.368, 11.555], ["Cu", 1.534, 6.802, 11.534], ["Cu", 1.466, 1.935, 11.527], ["Cu", -0.604, 3.146, 11.528], ["Cu", 3.599, 5.595, 11.543], ["Cu", 3.531, 0.74, 11.56], ["Al", 5.674, 4.381, 16.201], ["Cu", -0.596, 3.166, 15.752], ["Al", 3.637, 4.491, 18.31], ["Cu", -1.118, 3.956, 18.117], ["Al", 5.273, 2.26, 18.04], ["Al", -3.098, 6.591, 18.048], ["Cu", 3.588, 3.176, 15.982], ["Cu", 2.717, 2.179, 18.154], ["Al", 1.265, 4.298, 17.179], ["Al", -0.347, 6.319, 18.234], ["Al", 2.406, 7.054, 18.192]]}, "forms_with_N_moved_into_an_interface": {"method": "A separate search moved N from the plane just beneath either Ta face into the interface, and left vacancies. An N counts as moved if it ends beyond the outer Ta plane's mean height. In 315 relaxations, the learned potentials PET-MAD-XS and PET-MAD varied how many moved, their places and the crystals' translation. r²SCAN relaxed their lowest form for 4 counts of moved N. The share between the two faces is the potentials' choice, and an energy covers both. N wasn't taken from deeper planes or dissolved in a neighbour, so a lower form may well exist, and no barrier was calculated. The single points, transmissions and partings are made as for the given form, and the last two only where this one is lower.", "r²SCAN_energy_over_the_lowest_ideal_form_on_the_relaxations'_k_points_J_m2": {"1 N at the lower face and 0 at the upper": -0.06, "2 N at the lower face and 2 at the upper": -0.28, "3 N at the lower face and 2 at the upper": -0.47, "4 N at the lower face and 2 at the upper": -0.17}, "the_lowest": {"form": "At lower CuAl2 | TaN, 3 N, for a plane's 7, lie 1.1 to 1.2 Å beyond the mean height of the TaN's outer Ta plane, and 1.9 to 2.0 Å from the nearest atom (Al) of the other material. At TaN | upper CuAl2, 2 N, for a plane's 7, lie 1.1 to 1.2 Å beyond the mean height of the TaN's outer Ta plane, and 1.9 Å from the nearest atom (Al) of the other material. Some atoms of a conductor's face have also moved by over 1 Å in it.", "single_point_energy_over_the_given_form_J_m2": {"r²SCAN": -0.45, "PBEsol": -0.34, "RPBE": -0.43}, "specific_resistance_fOhm_m2": {"r²SCAN": 5.49, "PBEsol": 4.89, "LAK": 5.95}, "work_of_adhesion_with_the_moved_N_left_on_the_TaN_J_m2": {"lower CuAl2 | TaN": {"r²SCAN": 2.41, "PBEsol": 2.59, "RPBE": 1.77}, "TaN | upper CuAl2": {"r²SCAN": 2.62, "PBEsol": 2.84, "RPBE": 2.06}}, "notes": ["Its work is counted to a bare face that keeps that N, whereas the given form's is counted to the ideal one. So it can be the smaller though this stack is lower, and a cut that takes the N from the TaN wasn't tried.", "The TaN's distortion and the other material's face can change too, so the changes in energy and resistance needn't be the moved N's alone.", "In r²SCAN, PBEsol and LAK: a crystal's potential in the slab strays from its bulk's by over 0.15 eV somewhere, so the slab may be too short."], "structure": {"about": "The relaxed slab. Its first 21 atoms and its next 21 are perfect crystal, which the lower and the upper lead continue.", "cell_A": [[8.3129, 0.0, 0.0], [-4.0688, 7.2488, 0.0], [0.0, 0.0, 51.0]], "atoms_A": [["Al", 7.688, 0.746, 10.769], ["Al", -0.567, 5.578, 10.769], ["Al", 3.561, 3.162, 10.769], ["Al", 4.945, 0.793, 9.419], ["Al", 5.003, 5.626, 9.419], ["Al", 0.817, 3.209, 9.419], ["Al", 6.304, 3.114, 9.419], ["Al", 2.118, 0.698, 9.419], ["Al", 2.176, 5.531, 9.419], ["Al", 3.561, 3.162, 8.069], ["Al", 7.688, 0.746, 8.069], ["Al", -0.567, 5.578, 8.069], ["Cu", 3.531, 0.746, 7.284], ["Cu", 3.59, 5.578, 7.284], ["Cu", -0.596, 3.162, 7.284], ["Cu", 1.526, 6.786, 7.284], ["Cu", 5.653, 4.37, 7.284], ["Cu", 1.468, 1.954, 7.284], ["Al", 5.624, 1.954, 6.5], ["Al", -2.63, 6.786, 6.5], ["Al", 1.497, 4.37, 6.5], ["Al", -0.15, 0.332, 42.224], ["Al", 4.036, 2.748, 42.224], ["Al", -0.091, 5.164, 42.224], ["Al", 5.42, 0.379, 43.574], ["Al", 1.293, 2.796, 43.574], ["Al", -2.834, 5.212, 43.574], ["Al", 6.779, 2.7, 43.574], ["Al", 2.652, 5.117, 43.574], ["Al", 2.594, 0.284, 43.574], ["Al", 4.036, 2.748, 44.924], ["Al", -0.091, 5.164, 44.924], ["Al", -0.15, 0.332, 44.924], ["Cu", 4.065, 5.164, 45.709], ["Cu", 4.007, 0.332, 45.709], ["Cu", -0.12, 2.748, 45.709], ["Cu", -2.184, 3.956, 45.709], ["Cu", 2.002, 6.372, 45.709], ["Cu", 1.943, 1.54, 45.709], ["Al", 6.1, 1.54, 46.493], ["Al", 1.972, 3.956, 46.493], ["Al", -2.155, 6.372, 46.493], ["Ta", 1.217, 3.799, 20.241], ["Ta", -1.836, 4.879, 20.368], ["Ta", 3.631, 5.836, 20.405], ["Ta", 0.673, 6.863, 20.472], ["Ta", 1.718, 0.639, 20.265], ["Ta", 7.129, 1.768, 20.393], ["Ta", 4.239, 2.592, 20.343], ["N", 1.859, 5.607, 19.182], ["N", -1.15, 6.54, 21.632], ["N", 8.114, 0.335, 19.127], ["N", 5.496, 1.164, 19.208], ["N", 2.372, 2.394, 21.507], ["N", -0.56, 3.491, 21.567], ["N", 4.769, 4.431, 21.622], ["Ta", 2.837, 4.264, 22.665], ["Ta", 0.157, 5.159, 22.798], ["Ta", -3.03, 6.31, 22.714], ["Ta", 6.538, -0.002, 22.728], ["Ta", 3.685, 1.055, 22.749], ["Ta", 0.541, 1.846, 22.646], ["Ta", 5.927, 2.985, 22.778], ["N", 3.656, 5.842, 24.093], ["N", 0.644, 6.964, 24.087], ["N", 1.818, 0.698, 23.993], ["N", 7.234, 1.727, 24.112], ["N", 4.028, 2.847, 23.882], ["N", 1.248, 3.54, 23.96], ["N", -1.767, 4.838, 24.015], ["Ta", 4.83, 4.242, 25.304], ["Ta", 1.763, 5.418, 25.086], ["Ta", -1.205, 6.636, 25.377], ["Ta", 0.06, 0.359, 25.438], ["Ta", 5.338, 1.491, 25.178], ["Ta", 2.493, 2.328, 25.325], ["Ta", -0.442, 3.607, 25.274], ["N", -2.898, 5.979, 26.541], ["N", 2.365, 7.188, 26.366], ["N", 3.784, 0.978, 26.603], ["N", 0.689, 2.179, 26.55], ["N", 6.178, 3.045, 26.588], ["N", 2.947, 4.204, 26.492], ["N", 0.143, 5.337, 26.507], ["Ta", -1.505, 4.774, 27.842], ["Ta", 3.649, 5.971, 27.736], ["Ta", 0.846, 6.84, 27.901], ["Ta", 1.88, 0.61, 27.623], ["Ta", 7.26, 1.496, 27.718], ["Ta", 4.254, 2.833, 27.636], ["Ta", 1.172, 3.883, 27.829], ["N", -1.071, 6.657, 29.05], ["N", 0.175, 0.357, 29.071], ["N", 5.436, 1.388, 29.007], ["N", 2.465, 2.406, 28.963], ["N", -0.618, 3.272, 29.065], ["N", 4.888, 4.463, 28.963], ["N", 2.093, 5.364, 29.07], ["Ta", 0.165, 5.151, 30.1], ["Ta", -2.924, 6.118, 30.306], ["Ta", 2.548, 7.097, 30.28], ["Ta", 3.685, 1.169, 30.413], ["Ta", 0.715, 2.188, 30.268], ["Ta", 5.884, 3.013, 30.402], ["Ta", 3.223, 4.052, 30.404], ["N", 0.691, 6.831, 31.504], ["N", 1.852, 0.711, 31.487], ["N", 7.207, 1.636, 31.468], ["N", 4.169, 2.823, 33.96], ["N", 1.251, 3.873, 31.505], ["N", -1.537, 4.818, 31.421], ["N", 3.75, 5.763, 33.852], ["Ta", 1.952, 5.517, 32.758], ["Ta", -1.113, 6.623, 32.807], ["Ta", 0.018, 0.156, 32.553], ["Ta", 5.356, 1.358, 32.764], ["Ta", 2.459, 2.502, 32.73], ["Ta", -0.519, 3.329, 32.738], ["Ta", 5.069, 4.478, 32.743], ["Al", 3.266, 1.237, 35.041], ["Al", -0.192, 2.713, 36.853], ["Cu", -0.058, 5.122, 37.133], ["Cu", 4.05, 5.181, 37.273], ["Cu", 1.916, 1.549, 37.138], ["Cu", 4.038, 2.737, 37.168], ["Cu", -2.194, 3.973, 37.178], ["Al", 1.985, 3.891, 38.105], ["Al", 6.058, 1.543, 38.131], ["Al", -2.153, 6.392, 38.024], ["Al", 4.722, 3.928, 39.363], ["Al", 0.542, 1.52, 39.322], ["Al", 0.585, 6.328, 39.365], ["Al", 3.329, 1.552, 39.346], ["Al", 3.42, 6.422, 39.371], ["Al", -0.801, 3.964, 39.349], ["Al", 6.111, 1.539, 40.757], ["Al", -2.165, 6.38, 40.677], ["Al", 1.971, 3.954, 40.739], ["Cu", 2.001, 6.366, 41.45], ["Cu", -2.183, 3.962, 41.46], ["Cu", 1.942, 1.537, 41.454], ["Cu", 4.003, 0.331, 41.464], ["Cu", 4.071, 5.164, 41.472], ["Cu", -0.118, 2.75, 41.46], ["Al", 1.988, 6.317, 36.934], ["Cu", 4.019, 0.322, 37.246], ["Al", -3.176, 6.465, 35.095], ["Cu", 0.595, 6.53, 34.904], ["Al", 6.836, 0.38, 34.791], ["Al", 3.491, 4.292, 35.092], ["Cu", 8.112, 0.34, 37.026], ["Cu", 0.773, 1.577, 34.749], ["Al", -1.288, 4.866, 34.937], ["Al", 1.053, 3.971, 34.917], ["Al", 5.72, 2.675, 35.141], ["Al", 0.3, 2.118, 18.069], ["Al", 3.458, 0.75, 16.156], ["Cu", -0.531, 5.583, 15.954], ["Cu", 3.562, 5.572, 16.092], ["Cu", 1.461, 1.971, 15.796], ["Cu", 7.668, 0.763, 15.961], ["Cu", 1.5, 6.842, 15.879], ["Al", -2.698, 6.83, 14.845], ["Al", 5.642, 1.931, 14.793], ["Al", 1.52, 4.387, 14.816], ["Al", 2.91, 6.8, 13.702], ["Al", 2.862, 1.999, 13.651], ["Al", -1.258, 4.426, 13.636], ["Al", 0.047, 1.924, 13.665], ["Al", 4.238, 4.378, 13.672], ["Al", 0.141, 6.79, 13.683], ["Al", 5.621, 1.951, 12.211], ["Al", 1.505, 4.38, 12.232], ["Al", -2.634, 6.783, 12.242], ["Cu", 5.651, 4.371, 11.54], ["Cu", 1.524, 6.789, 11.541], ["Cu", 1.462, 1.953, 11.545], ["Cu", -0.593, 3.163, 11.546], ["Cu", 3.591, 5.592, 11.549], ["Cu", 3.524, 0.742, 11.555], ["Al", 5.697, 4.405, 16.003], ["Cu", -0.605, 3.165, 15.777], ["Al", 4.277, 4.309, 18.249], ["Cu", -1.179, 3.973, 18.082], ["Al", 5.441, 2.139, 17.567], ["Al", -3.215, 6.789, 17.671], ["Cu", 3.594, 3.158, 15.931], ["Cu", 2.692, 2.269, 18.125], ["Al", 1.401, 4.569, 17.499], ["Al", -0.826, 6.437, 18.3], ["Al", 2.417, 7.077, 18.148]]}}}, "run_times": ["r²SCAN relaxation of a bulk crystal, in our DFT code, 2 runs (6 atoms): 15 to 16 s each on 16 vCPUs (AMD EPYC).", "r²SCAN relaxation of a bulk crystal, in our DFT code (2 atoms): 6 s on 8 vCPUs (AMD EPYC).", "r²SCAN relaxation of the bulk crystals on their common plane lattice, in our DFT code (2 atoms): 141 s on 16 vCPUs (AMD EPYC).", "search for the stack's forms with the learned potentials PET-MAD-XS and PET-MAD, 10 runs (167 to 191 atoms): 983 to 3,363 s each on 16 vCPUs (AMD EPYC, Intel Xeon).", "r²SCAN relaxation of the stack, in our DFT code, 23 runs (167 to 197 atoms): 52 to 105 s each on one H100.", "r²SCAN single point of a strained bulk crystal, in our DFT code, 2 runs (6 atoms): 82 to 101 s each on 16 vCPUs (AMD EPYC).", "search at one count of a lead's atoms with the learned potentials PET-MAD-XS and PET-MAD, 4 runs (182 to 197 atoms): 1,121 to 1,589 s each on 16 vCPUs (AMD EPYC, Intel Xeon).", "r²SCAN single point, in our DFT code, 6 runs (134 to 191 atoms): 107 to 123 s each on one H100.", "r²SCAN relaxation of one of the parted halves, in our DFT code, 6 runs (48 to 134 atoms): 11 to 42 s each on one H100.", "PBEsol relaxation of a bulk crystal, in our DFT code, 2 runs (6 atoms): 12 to 13 s each on 16 vCPUs (AMD EPYC).", "PBEsol single point, in our DFT code, 6 runs (134 to 191 atoms): 57 to 79 s each on one H100.", "RPBE relaxation of a bulk crystal, in our DFT code, 2 runs (6 atoms): 21 s each on 16 vCPUs (AMD EPYC).", "RPBE single point, in our DFT code, 6 runs (134 to 191 atoms): 53 to 73 s each on one H100.", "r²SCAN single point, in our DFT code, 3 runs (48 atoms): 446 to 731 s each on 16 vCPUs (AMD EPYC, AMD EPYC 9755, Intel Xeon).", "PBEsol single point, in our DFT code, 3 runs (48 atoms): 183 to 343 s each on 16 vCPUs (AMD EPYC, AMD EPYC 9755, Intel Xeon).", "RPBE single point, in our DFT code, 3 runs (48 atoms): 192 to 316 s each on 16 vCPUs (AMD EPYC, AMD EPYC 9755, Intel Xeon).", "PBEsol single point of a strained bulk crystal, in our DFT code, 2 runs (6 atoms): 43 to 56 s each on 16 vCPUs (AMD EPYC).", "RPBE single point of a strained bulk crystal, in our DFT code, 2 runs (6 atoms): 52 to 58 s each on 16 vCPUs (AMD EPYC).", "r²SCAN transmission in our DFT code, 3 runs (269 to 281 atoms): 108 to 116 s each on one H100.", "PBEsol transmission in our DFT code, 3 runs (269 to 281 atoms): 106 to 109 s each on one H100.", "LAK transmission in our DFT code, 3 runs (269 to 281 atoms): 139 to 149 s each on one H100.", "search for forms with N moved into an interface with the learned potentials PET-MAD-XS and PET-MAD (191 atoms): 1,825 s on 16 vCPUs (AMD EPYC)."]}